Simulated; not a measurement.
{"formula": "Sr3YTe4", "space_group": "Cmmm", "property": "relaxed structure and formation energy", "method": {"name": "r²SCAN+rVV10", "program": "dft"}, "notes": ["A learned potential took the relaxation's first steps, and DFT finished it. No distortion of lower symmetry was looked for, except any that an order of spins or orbitals brings, so the crystal may be unstable against one.", "The values with spin–orbit coupling rest on a further run, with no atom moved. All the others leave it out.", "The hull is built from a list of measured and predicted phases of these elements, in the same method. Most of those were relaxed by a learned potential and then loosely by DFT, which in a few left the potential's cell as it was.", "In our tests the cohesive energies of 22 transition metals missed by 0.4 eV per atom on average, and a compound carries its elements' errors in proportion.", "The states at the Fermi level are averaged over about 0.1 eV.", "A label such as Sr1 counts that element's sites, in the structure's order.", "The formation energy is relative to fcc Sr (ferromagnetic in r²SCAN+rVV10, unlike the real metal; the moments lower that metal by about 8 meV per Sr atom), hcp Y (ferromagnetic in r²SCAN+rVV10, unlike the real metal; the moments lower that metal by about 40 meV per Y atom) and trigonal Te.", "Our list of phases has no other structure of this formula, so none was compared."], "values": {"formation_energy_eV_per_atom": -1.886, "energy_above_hull_meV_per_atom": 39, "cohesive_energy_eV_per_atom": 4.41, "band_gap_eV": 0.0, "states_at_fermi_level_per_eV_per_atom": 0.3, "unenhanced_sommerfeld_coefficient_mJ_per_K2_per_mol_of_atoms": 0.7, "density_g_per_cm3": 5.21, "volume_Å3_per_atom": 34.38, "magnetic_order": "none", "formation_energy_with_spin_orbit_eV_per_atom": -1.877, "band_gap_with_spin_orbit_eV": 0.0, "states_at_fermi_level_with_spin_orbit_per_eV_per_atom": 0.3, "dimensions_of_bonding": 3, "is_polar": false, "nearest_neighbours_Å": {"Y–Te": 3.15, "Sr–Te": 3.25}, "neighbours": {"Sr1": "6 Te at 3.35 Å [SrTe₆ octahedron, angles 86 to 94°]", "Sr2": "6 Te at 3.25 Å [SrTe₆ octahedron, angles 87 to 93°]", "Y": "6 Te (2 at 3.15 and 4 at 3.16 Å) [YTe₆ octahedron]", "Te1": "2 Y at 3.16 Å and 4 Sr (2 at 3.25 and 2 at 3.35 Å)", "Te2": "1 Y at 3.15 Å and 5 Sr (4 at 3.25 and 1 at 3.35 Å)"}, "lowest_mixture_of_other_formulas": [{"formula": "SrTe", "space_group": "Fm-3m", "share_of_atoms": 0.75, "formation_energy_eV_per_atom": -2.04, "structure_is_from": "the Materials Project"}, {"formula": "YTe", "space_group": "P6_3/mmc", "share_of_atoms": 0.25, "formation_energy_eV_per_atom": -1.578, "structure_is_by_analogy": true}], "energy_above_that_mixture_meV_per_atom": 39}, "structure": {"cell": {"a": 9.241, "b": 13.005, "c": 4.577}, "sites": [["Sr", "2a", 0, 0, 0], ["Sr", "4f", 0.25, 0.25, 0.5], ["Y", "2b", 0.5, 0, 0], ["Te", "4h", 0.2641, 0, 0.5], ["Te", "4i", 0, 0.2579, 0]], "relaxed_in": "r²SCAN+rVV10", "before_relaxation": {"source": "a calculated one from the Alexandria database", "space_group": "Cmmm", "cell": {"a": 9.31, "b": 13.1, "c": 4.609}, "sites": [["Sr", "2a", 0, 0, 0], ["Sr", "4f", 0.25, 0.25, 0.5], ["Y", "2b", 0.5, 0, 0], ["Te", "4h", 0.2647, 0, 0.5], ["Te", "4i", 0, 0.2583, 0]]}}, "notes_on_the_results": {"notes": ["Through its 6 Te, Sr1 shares edges with 10 Sr and 2 Y, and corners with 6 Y. Through its 6 Te, Sr2 shares edges with 8 Sr and 4 Y, and corners with 6 Sr (Sr–Te–Sr 175 to 176°). Through its 6 Te, Y shares edges with 10 Sr and 2 Y, and corners with 6 Sr.", "The YTe in the mixture lies 35 meV per atom below a measured form, which is in space group Fm-3m (COD 9008769).", "No lower state came from starting with parallel or opposed spins. The first, coarse run had moments, which died in the relaxation."], "on_the_method": {"known_error": "On compounds with a large volume per atom in our tests, it missed measured formation enthalpies by 0.06 eV per atom and volumes by 1.7% on average. Its competing phases and elements may have used any of our builds. Put on one zero, their energies agreed within 0.13 meV per atom in nine of ten, but about one magnetic run in fifty ended in another state."}}, "run_times": {"relaxation_and_ground_state": ["The learned potential PET-MAD, first guess at the structure, which DFT may not use (8 atoms): 9 s on 4 vCPUs (Intel Xeon).", "r²SCAN+rVV10 single point, 7 runs (8 atoms): from 9 s to 17 s (both of those: 120 k-points, spin-polarised, light settings) on 4 vCPUs (AMD EPYC), summing to 90 s.", "r²SCAN+rVV10 single point, 5 runs: from 9 s (16 atoms, 60 k-points, spin-polarised, light settings) to 14 s (16 atoms, 64 k-points, spin-polarised, light settings) on 16 vCPUs (AMD EPYC), summing to 55 s.", "r²SCAN+rVV10 relaxation, 2 runs (8 atoms, 128 k-points, spin-polarised, 6 steps): 18 to 21 s each on 16 vCPUs (AMD EPYC).", "r²SCAN+rVV10 single point with band energies (8 atoms, 168 k-points, bands at 150 k-points): 15 s on 16 vCPUs (AMD EPYC).", "r²SCAN+rVV10 single point with density of states (8 atoms, 105 k-points, 840-point k-mesh for the density of states): 10 s on 16 vCPUs (AMD EPYC).", "r²SCAN+rVV10+SOC single point with density of states (8 atoms, 105 k-points, 840-point k-mesh for the density of states): 25 s on 16 vCPUs (AMD EPYC).", "Together these used 45 vCPU-minutes."]}}